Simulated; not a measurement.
{"formula": "Ni6CuZn3", "space_group": "P2_1/m", "property": "magnetic ground state among collinear orders", "method": {"name": "r²SCAN", "program": "dft", "known_error": "On metals of V to Ni other than oxides and halides in our tests, it told rightly whether a magnet has a net moment or is an antiferromagnet in 82 of 96, made strong magnets' net moments 14% too large on average, and gave moments to 13 of 22 that have no magnetic order. Its competing phases and elements may have used any of our builds. Put on one zero, their energies agreed within 0.13 meV per atom in nine of ten, but about one magnetic run in fifty ended in another state."}, "notes": ["The moments are spins alone, and a site's is that within a sphere whose radius is about 0.4 of its atom's shortest bond.", "A label such as Ni1 counts that element's sites, in the structure's order.", "Plain r²SCAN's moments in the antiferromagnetic metals that we tested were about right where the measured ones are large, but 1 to 2 μB too high where those are about 2 μB or less. Plain r²SCAN also gives moments, small or large, to many metals that have no magnetic order."], "caution": "Some of these results are doubtful; see the notes after them.", "values": {"magnetic_order": "antiferromagnetic", "kind_of_order_is_decided_in_this_method": false, "net_moment_μB_per_formula_unit": 0.0, "site_moments_μB": {"Ni1": [0.29, -0.29], "Ni2": [0.6, -0.6], "Ni3": [0.24, -0.24], "Ni4": [0.28, -0.28], "Ni5": [0.1, -0.1], "Ni6": [0.44, -0.44]}, "list_of_orders": [{"order": "the ground state's order (spins opposed in none of the Ni2–Ni6 pairs at 2.50 Å, all of the Ni1–Ni3 pairs at 2.66 Å and all of the Ni3–Ni4 pairs at 3.44 Å)", "energy_meV_per_magnetic_atom": -2.0}, {"order": "parallel spins", "energy_meV_per_magnetic_atom": 0}, {"order": "spins opposed in none of the Ni2–Ni6 pairs at 2.50 Å, all of the Ni1–Ni3 pairs at 2.66 Å and none of the Ni3–Ni4 pairs at 3.44 Å", "energy_meV_per_magnetic_atom": 2.6}]}, "structure": {"cell": {"a": 6.706, "b": 4.085, "c": 8.835, "beta": 111.91}, "sites": [["Ni", "2e", 0.0059, 0.25, 0.1761], ["Ni", "2e", 0.0085, 0.25, 0.6706], ["Ni", "2e", 0.2071, 0.25, 0.9665], ["Ni", "2e", 0.4029, 0.25, 0.7719], ["Ni", "2e", 0.6107, 0.25, 0.5729], ["Ni", "2e", 0.8089, 0.25, 0.3684], ["Cu", "2e", 0.6062, 0.25, 0.0698], ["Zn", "2e", 0.2063, 0.25, 0.4754], ["Zn", "2e", 0.4148, 0.25, 0.2726], ["Zn", "2e", 0.8156, 0.25, 0.8766]], "relaxed_in": "r²SCAN", "starting_structure": "a calculated one from the Alexandria database"}, "ground_state": {"method": "r²SCAN", "program": "dft", "energy_above_hull_meV_per_atom": 42}, "notes_on_the_results": {"notes": ["By their coarse meshes of k-points, the list's energies can be several meV off.", "The magnetic order is undecided, since the lowest states are too close to rank with confidence. One of them has a net moment of 1.6 μB per formula unit, and the values are for another. Spins are parallel out to 5.83 Å, and opposed in all of the Ni2–Ni2 pairs at 6.21 Å and in none of the Ni2–Ni6 pairs at 6.28 Å. That leaves out the Ni atoms with smaller moments. The spins form (001) layers 2.5 to 5.7 Å apart, two up and two down.", "This is the lowest state found from 40 collinear starts. The list's distances and energies, per magnetic atom, are from rougher runs with fewer k-points, on the structure relaxed from parallel spins. With the two compared states relaxed and with the full k-points, this state lies 0.8 meV per magnetic atom below parallel spins. The list leaves out further states, from +8.3 up. The atoms that count as magnetic here are 1/3 of the Ni."]}}